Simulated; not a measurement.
{"material": "amorphous Ta₀.₆Hf₀.₄O₂.₃ on Ge₇Sn", "family": "amorphous insulators on silicon, germanium and other cubic channels", "design": {"channel": "Ge7Sn", "host": "Ta", "guest": "Hf", "share": 0.4, "nitrogen": 0}, "what": "one cell of amorphous Ta₀.₆Hf₀.₄O₂.₃", "formula": "Hf12Ta18O69", "method": "Quenched from the melt with the learned potential PET-MAD, which also gave the vibrations, and relaxed with its cell in r²SCAN (our DFT code). The gap with vibrations is from one snapshot, so its difference from the gap at rest is noisy. A gap is at Γ. It passes over one filled level for every 20 anions, and up to as many empty ones that are spread over fewer than ten atoms. The optical permittivity is from r²SCAN in VASP.", "check_against_measurements": {"summary": "This method failed its check, against internal photoemission from one group on 12 channels and photoemission from seven groups on silicon. Between channels, a change in the insulator's conduction edge over the channel's valence edge was 0.68 eV off (root mean square), where 0.5 was allowed and predicting no change gives 0.70. A change of insulator was 0.69 eV off for electrons, against 0.64, and 0.87 for holes, against 0.92. Without silica, both were about twice as far off as predicting no change. Against internal photoemission, the conduction edges of insulators other than silica lay 0.5 eV too low on silicon, on average, and 0.5 eV too high on germanium. Barriers for holes were 0.7 eV too high on average, and Al₂O₃'s and HfO₂'s on silicon 0.9 to 2.3 eV too high. Nine of the alloy channels weren't compared, SiGe among them. The channel's gap, which the barrier for electrons subtracts, is unchecked, as are the density, the permittivity and the bonds.", "properties": {}}, "caveats": ["By our own rule, a cell is partly crystallised if its cations' strongest Bragg peak is over half a perfect crystal's. Glassy ones have 0.15 to 0.4 of it, and some lie between.", "The hybrid's gaps of these glasses can miss those of real films by about 2 eV either way. Silica's is 9.9 eV against a measured 8.9 (Afanas'ev and Stesmans, 2000)."], "quench_ps": 14.1, "partly_crystallised": false, "density_g_cm3": 7.232, "optical_permittivity_zz": 3.94, "gap_ev": {"r2scan": 4.234, "hse06": 5.319, "dielectric_dependent_pbe0": 6.121, "dielectric_dependent_pbe0_with_vibrations": 5.712}, "cations": {"Hf": {"anions_around": 6.167, "median_bond_angstrom": 2.094}, "Ta": {"anions_around": 5.333, "median_bond_angstrom": 1.936}}, "largest_force_left_ev_angstrom": 0.059, "structure_from_learned_potential": {"lattice_angstrom": [[11.45, 0.0, 0.0], [0.0, 11.45, 0.0], [0.0, 0.0, 11.45]], "sites_fractional": [["Hf", 0.2388, 0.8465, 0.4992], ["O", 0.4932, 0.3333, 0.0886], ["O", 0.0712, 0.8431, 0.597], ["O", 0.1196, 0.6632, 0.1588], ["Hf", 0.3315, 0.4225, 0.0833], ["Ta", 0.5555, 0.865, 0.5387], ["Ta", 0.5676, 0.071, 0.792], ["Ta", 0.8459, 0.2057, 0.9453], ["O", 0.6562, 0.537, 0.9877], ["O", 0.6749, 0.6251, 0.3455], ["O", 0.8214, 0.5576, 0.832], ["Ta", 0.0039, 0.4276, 0.4476], ["O", 0.6898, 0.123, 0.687], ["O", 0.8104, 0.4772, 0.1748], ["O", 0.4058, 0.7902, 0.5581], ["Ta", 0.3422, 0.0197, 0.2361], ["Ta", 0.3773, 0.6181, 0.6376], ["O", 0.4617, 0.6418, 0.7697], ["Hf", 0.5912, 0.371, 0.9501], ["O", 0.6108, 0.3738, 0.3484], ["O", 0.1929, 0.199, 0.433], ["O", 0.7046, 0.5334, 0.619], ["O", 0.3388, 0.3188, 0.2426], ["O", 0.7634, 0.2182, 0.4315], ["O", 0.2949, 0.0079, 0.585], ["Hf", 0.5029, 0.2589, 0.2564], ["O", 0.9201, 0.1088, 0.5925], ["O", 0.1649, 0.4284, 0.376], ["Ta", 0.7448, 0.6579, 0.719], ["Hf", 0.054, 0.6754, 0.6673], ["Hf", 0.3566, 0.3239, 0.7434], ["O", 0.8299, 0.9626, 0.4543], ["O", 0.0665, 0.3297, 0.7935], ["O", 0.1953, 0.5195, 0.9855], ["Hf", 0.1597, 0.2698, 0.2733], ["Hf", 0.8483, 0.6138, 0.2923], ["O", 0.532, 0.9463, 0.6964], ["Ta", 0.2766, 0.8753, 0.961], ["O", 0.1642, 0.3438, 0.1139], ["O", 0.3058, 0.478, 0.6821], ["Ta", 0.1812, 0.5881, 0.2896], ["O", 0.3287, 0.9305, 0.3702], ["O", 0.8105, 0.0716, 0.0296], ["O", 0.5607, 0.7063, 0.1076], ["O", 0.2606, 0.0373, 0.9435], ["O", 0.6165, 0.0147, 0.4971], ["Ta", 0.1103, 0.36, 0.9482], ["O", 0.6471, 0.1957, 0.9244], ["O", 0.7936, 0.7557, 0.21], ["O", 0.4148, 0.2752, 0.5779], ["O", 0.011, 0.5513, 0.3122], ["O", 0.4767, 0.1029, 0.1625], ["Ta", 0.6345, 0.7802, 0.2318], ["O", 0.9107, 0.6665, 0.035], ["O", 0.4177, 0.1406, 0.7837], ["Ta", 0.0759, 0.6414, 0.9964], ["Hf", 0.6297, 0.5095, 0.4624], ["O", 0.9956, 0.2415, 0.0008], ["O", 0.2757, 0.3254, 0.912], ["O", 0.6539, 0.7174, 0.8469], ["O", 0.2098, 0.1084, 0.2174], ["O", 0.7807, 0.3586, 0.9723], ["O", 0.084, 0.0602, 0.7585], ["O", 0.642, 0.9322, 0.1778], ["O", 0.2218, 0.7033, 0.3913], ["O", 0.5595, 0.8194, 0.3761], ["Ta", 0.523, 0.6595, 0.9415], ["O", 0.0194, 0.3078, 0.555], ["Hf", 0.7908, 0.3227, 0.2877], ["Hf", 0.6376, 0.0704, 0.0759], ["O", 0.8297, 0.4583, 0.4124], ["Ta", 0.3241, 0.1585, 0.5122], ["O", 0.6619, 0.7642, 0.601], ["Ta", 0.7615, 0.0961, 0.5348], ["O", 0.5769, 0.9866, 0.9319], ["O", 0.9152, 0.7281, 0.418], ["O", 0.4741, 0.5583, 0.516], ["Ta", 0.8251, 0.529, 0.9965], ["O", 0.8835, 0.731, 0.6768], ["O", 0.9737, 0.3034, 0.3061], ["Ta", 0.0273, 0.1969, 0.6885], ["O", 0.2208, 0.2082, 0.6712], ["O", 0.4427, 0.5174, 0.9723], ["O", 0.988, 0.473, 0.9841], ["O", 0.6825, 0.2194, 0.1888], ["O", 0.8885, 0.1933, 0.7925], ["O", 0.2752, 0.8753, 0.7929], ["O", 0.0227, 0.5434, 0.5603], ["Hf", 0.2557, 0.0453, 0.767], ["O", 0.4077, 0.7721, 0.9541], ["O", 0.1351, 0.799, 0.9818], ["Ta", 0.9636, 0.8697, 0.47], ["O", 0.3149, 0.5441, 0.2068], ["O", 0.3287, 0.9033, 0.1263], ["O", 0.5149, 0.3633, 0.8007], ["O", 0.07, 0.6406, 0.8294], ["O", 0.4217, 0.144, 0.3742], ["O", 0.0914, 0.9142, 0.3887], ["O", 0.226, 0.6928, 0.6198]]}, "structure_after_r2scan": {"lattice_angstrom": [[11.269, -0.267, 0.169], [-0.267, 11.822, -0.039], [0.169, -0.039, 11.216]], "sites_fractional": [["Hf", 0.2383, 0.842, 0.5041], ["O", 0.4958, 0.3353, 0.0873], ["O", 0.0837, 0.8324, 0.6125], ["O", 0.1521, 0.669, 0.1634], ["Hf", 0.3334, 0.4151, 0.0874], ["Ta", 0.5573, 0.8671, 0.5418], ["Ta", 0.5595, 0.0787, 0.7905], ["Ta", 0.8316, 0.2112, 0.9388], ["O", 0.6597, 0.5406, 0.9738], ["O", 0.6804, 0.6183, 0.326], ["O", 0.8424, 0.5951, 0.8317], ["Ta", 0.9989, 0.4348, 0.4515], ["O", 0.6883, 0.1264, 0.6791], ["O", 0.8075, 0.4693, 0.1659], ["O", 0.4065, 0.7892, 0.5616], ["Ta", 0.3346, 0.0246, 0.236], ["Ta", 0.3784, 0.6126, 0.6313], ["O", 0.4646, 0.636, 0.7644], ["Hf", 0.5896, 0.3771, 0.9403], ["O", 0.6125, 0.3706, 0.3484], ["O", 0.1876, 0.1973, 0.4419], ["O", 0.7041, 0.5519, 0.6188], ["O", 0.3376, 0.3157, 0.2482], ["O", 0.7647, 0.2073, 0.4197], ["O", 0.2908, 0.0067, 0.5886], ["Hf", 0.5035, 0.2598, 0.2527], ["O", 0.9264, 0.1169, 0.5799], ["O", 0.1639, 0.4301, 0.3801], ["Ta", 0.7457, 0.6734, 0.7167], ["Hf", 0.0556, 0.6727, 0.6813], ["Hf", 0.3547, 0.3238, 0.7398], ["O", 0.8318, 0.9477, 0.4781], ["O", 0.0746, 0.3242, 0.7955], ["O", 0.199, 0.5139, 0.9996], ["Hf", 0.1558, 0.2672, 0.2821], ["Hf", 0.8584, 0.6215, 0.2671], ["O", 0.5242, 0.956, 0.6931], ["Ta", 0.2711, 0.8718, 0.965], ["O", 0.1625, 0.3343, 0.1165], ["O", 0.3105, 0.4705, 0.6745], ["Ta", 0.1939, 0.5859, 0.296], ["O", 0.3235, 0.9345, 0.371], ["O", 0.8034, 0.0742, 0.0156], ["O", 0.5612, 0.7047, 0.1034], ["O", 0.2477, 0.0296, 0.9512], ["O", 0.616, 0.0117, 0.4853], ["Ta", 0.107, 0.363, 0.9529], ["O", 0.642, 0.2009, 0.9209], ["O", 0.7988, 0.77, 0.2072], ["O", 0.4186, 0.2675, 0.5746], ["O", 0.0168, 0.5539, 0.3085], ["O", 0.4712, 0.1091, 0.1553], ["Ta", 0.6379, 0.7819, 0.2284], ["O", 0.923, 0.6441, 0.0768], ["O", 0.41, 0.1428, 0.7868], ["Ta", 0.0877, 0.6354, 0.0103], ["Hf", 0.6392, 0.5114, 0.4528], ["O", 0.9754, 0.259, 0.0084], ["O", 0.2773, 0.3292, 0.9137], ["O", 0.652, 0.7242, 0.8503], ["O", 0.2019, 0.108, 0.2224], ["O", 0.7783, 0.3701, 0.9459], ["O", 0.0718, 0.0615, 0.7588], ["O", 0.6329, 0.9314, 0.1768], ["O", 0.2399, 0.6979, 0.3982], ["O", 0.5689, 0.8076, 0.3811], ["Ta", 0.5154, 0.6589, 0.9411], ["O", 0.015, 0.3201, 0.56], ["Hf", 0.7923, 0.3232, 0.284], ["Hf", 0.632, 0.066, 0.0758], ["O", 0.8264, 0.4567, 0.4114], ["Ta", 0.3211, 0.1525, 0.5134], ["O", 0.666, 0.7804, 0.6122], ["Ta", 0.7646, 0.0922, 0.5283], ["O", 0.5638, 0.9923, 0.9295], ["O", 0.9015, 0.7179, 0.4138], ["O", 0.4811, 0.562, 0.5062], ["Ta", 0.8262, 0.5261, 0.9902], ["O", 0.8892, 0.7491, 0.6575], ["O", 0.9732, 0.3076, 0.3075], ["Ta", 0.0317, 0.1973, 0.6836], ["O", 0.2203, 0.2035, 0.6727], ["O", 0.4455, 0.5111, 0.9699], ["O", 0.9911, 0.48, 0.9643], ["O", 0.6842, 0.2203, 0.1797], ["O", 0.8866, 0.1968, 0.7869], ["O", 0.2723, 0.8786, 0.7943], ["O", 0.0147, 0.5492, 0.566], ["Hf", 0.2438, 0.0425, 0.7745], ["O", 0.3904, 0.7557, 0.9555], ["O", 0.1254, 0.7998, 0.9959], ["Ta", 0.9518, 0.8449, 0.4948], ["O", 0.3269, 0.5352, 0.2125], ["O", 0.333, 0.9079, 0.1254], ["O", 0.5185, 0.3623, 0.7884], ["O", 0.0952, 0.6469, 0.8422], ["O", 0.4184, 0.1416, 0.3689], ["O", 0.0843, 0.8898, 0.4059], ["O", 0.2257, 0.6785, 0.6247]]}, "run_times": ["r²SCAN and HSE06 on the channel's crystal in our DFT code (8 atoms): 55 s on 16 vCPUs (Intel Xeon).", "melt, quench and vibrations of the glass with PET-MAD, 6 runs (99 atoms): 2,014 to 2,420 s each on 4 vCPUs (AMD EPYC).", "r²SCAN relaxation of the glass in our DFT code, 6 runs (99 atoms): 110 to 450 s each on 16 vCPUs (AMD EPYC, Intel Xeon).", "levels of the glass in our DFT code, once with HSE06 and twice with dielectric-dependent PBE0, 6 runs (99 atoms): 310 to 580 s each on 16 vCPUs (AMD EPYC, Intel Xeon).", "melt and quench of the insulator on the channel with PET-MAD, 10 runs (236 atoms): 723 to 1,510 s each on 16 vCPUs (AMD EPYC).", "r²SCAN relaxation of the stack in our DFT code, 10 runs (236 atoms): 329 to 1,243 s each on 16 vCPUs (Intel Xeon)."]}